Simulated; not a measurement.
{"formula": "Ba2FeO4", "space_group": "Pnma", "property": "phonon spectrum", "method": {"name": "harmonic phonons by finite displacements in r²SCAN+U", "program": "Our DFT code for the forces and phonopy 4.13 for the interpolation, with our own scripts for the force constants and sums", "known_error": "In our tests of r²SCAN, 11 of 136 crystals with a measured structure had an imaginary mode, and in 7 crystals whose lowest mode was at 20i to 73i cm⁻¹, VASP's lay within 9 cm⁻¹ of it."}, "notes": ["The force constants are from frozen waves at 8 distinct wavevectors, on a superlattice that is at least 11 Å across.", "Its magnetic state has less symmetry than its space group, as has any distortion that comes with it, which can split modes, and where it makes two kinds of one named point, the softer is listed.", "The LO–TO splitting is from Born charges and ε∞ found by perturbation theory in our DFT code with PBEsol+U, on the crystal as relaxed in PBEsol+U, with a U of 3.5 eV on Fe, so the longitudinal modes and the highest frequency are less sure than the rest.", "The optical frequencies at Γ are without the shift of the longitudinal modes.", "The zone's boundary is listed only where a wave doubles the cell.", "The dispersion's lines are in the reciprocal axes of the conventional cell, and run from Γ up to the wave that doubles the primitive cell. A point with * is interpolated, which is least sure for the lowest branches, and can make a real mode imaginary. At ζ = 0 the longitudinal modes have their shift for that direction. A mode with * that lies below the lowest calculated one may be the interpolation's own error. The moments make some equivalent directions unlike. Each line is only one of those, and its indices don't say which.", "A negative frequency is an imaginary one.", "Wavevectors q are in the reciprocal axes of the conventional cell.", "The remaining notes are on the crystal's structure and ground state.", "In our tests on oxides, the gap in r²SCAN with a U missed measured ones by 0.5 eV on average, and was about as often too wide as too narrow.", "r²SCAN+U can choose the wrong magnetic order, or give one to a crystal that really has none."], "caution": "Some of these results are doubtful; see the notes after them.", "values": {"has_imaginary_modes": true, "most_imaginary_frequency_cm-1": -25, "most_imaginary_at": "q = (0, 0, 1/2)", "highest_frequency_cm-1": 744, "optical_frequencies_at_gamma_cm-1": [5, 23, 42, 55, 59, 61, 64, 68, 69, 73, 75, 81, 84, 91, 92, 96, 98, 100, 100, 100, 103, 111, 116, 118, 119, 126, 126, 131, 134, 143, 148, 150, 155, 156, 160, 162, 163, 171, 174, 176, 176, 181, 185, 188, 191, 237, 244, 257, 260, 287, 301, 301, 303, 313, 314, 318, 318, 319, 327, 327, 337, 341, 362, 373, 383, 588, 606, 610, 631, 634, 637, 639, 649, 649, 659, 664, 667, 703, 710, 711, 718], "highest_longitudinal_frequency_at_gamma_cm-1": 729, "frequencies_at_zone_boundary_cm-1": {"q = (0, 0, 1/2)": [-25, -25, 34, 34, 48, 48, 53, 53, 58, 58, 72, 72, 78, 78, 85, 85, 96, 96, 100, 100, 101, 101, 102, 102, 106, 106, 118, 118, 123, 123, 145, 145, 145, 145, 155, 155, 157, 157, 162, 162, 165, 165, 182, 182, 184, 184, 200, 200, 238, 238, 273, 273, 302, 302, 304, 304, 318, 318, 318, 318, 323, 323, 335, 335, 346, 346, 381, 381, 596, 596, 633, 633, 638, 638, 650, 650, 659, 659, 670, 670, 708, 708, 715, 715], "q = (1/2, 0, 0)": [14, 14, 41, 41, 45, 45, 61, 61, 62, 62, 72, 72, 75, 75, 90, 90, 100, 100, 105, 105, 108, 108, 109, 109, 113, 113, 115, 115, 120, 120, 128, 128, 147, 147, 150, 150, 159, 159, 168, 168, 171, 171, 175, 175, 189, 189, 203, 203, 248, 248, 267, 267, 288, 288, 301, 301, 310, 310, 328, 328, 328, 328, 337, 337, 345, 345, 361, 361, 594, 594, 634, 634, 635, 635, 636, 636, 657, 657, 705, 705, 712, 712, 717, 717], "q = (1/2, 0, 1/2)": [28, 28, 35, 35, 52, 52, 62, 62, 67, 67, 72, 72, 82, 82, 84, 84, 100, 100, 105, 105, 106, 106, 106, 106, 119, 119, 120, 120, 121, 121, 130, 130, 141, 141, 142, 142, 161, 161, 166, 166, 173, 173, 175, 175, 193, 193, 194, 194, 254, 254, 263, 263, 300, 300, 301, 301, 310, 310, 322, 322, 332, 332, 333, 333, 348, 348, 352, 352, 599, 599, 634, 634, 635, 635, 635, 635, 662, 662, 702, 702, 709, 709, 713, 713], "q = (0, 1/2, 1/2)": [40, 40, 41, 41, 59, 59, 64, 64, 68, 68, 74, 74, 85, 85, 89, 89, 94, 94, 102, 102, 103, 103, 110, 110, 114, 114, 126, 126, 131, 131, 136, 136, 151, 151, 152, 152, 158, 158, 166, 166, 172, 172, 182, 182, 213, 213, 219, 219, 241, 241, 251, 251, 259, 259, 280, 280, 320, 320, 328, 328, 338, 338, 356, 356, 368, 368, 386, 386, 595, 595, 595, 595, 650, 650, 651, 651, 689, 689, 692, 692, 697, 697, 741, 741], "q = (0, 1/2, 0)": [44, 44, 45, 45, 62, 62, 62, 62, 64, 64, 72, 72, 74, 74, 91, 91, 96, 97, 103, 103, 103, 103, 109, 109, 123, 123, 124, 124, 130, 131, 141, 141, 146, 146, 154, 154, 162, 163, 164, 164, 169, 169, 180, 181, 214, 214, 216, 216, 243, 243, 250, 250, 260, 260, 280, 280, 320, 320, 332, 333, 334, 334, 354, 354, 376, 376, 376, 376, 591, 591, 599, 599, 650, 651, 652, 652, 687, 687, 690, 691, 698, 699, 743, 743], "q = (1/2, 1/2, 1/2)": [50, 50, 50, 50, 68, 68, 68, 68, 74, 74, 74, 74, 87, 87, 87, 87, 98, 98, 98, 98, 113, 113, 113, 113, 124, 124, 124, 124, 134, 134, 134, 134, 141, 141, 141, 141, 162, 162, 163, 163, 174, 174, 175, 175, 216, 216, 217, 217, 250, 250, 250, 250, 277, 277, 278, 278, 330, 330, 331, 331, 335, 335, 335, 335, 365, 365, 365, 365, 596, 596, 596, 596, 652, 652, 652, 652, 697, 697, 697, 697, 717, 717, 718, 718], "q = (1/2, 1/2, 0)": [54, 54, 54, 54, 66, 66, 66, 66, 74, 74, 75, 75, 86, 86, 86, 86, 99, 99, 99, 99, 109, 109, 109, 109, 128, 128, 129, 129, 133, 133, 133, 133, 146, 146, 146, 146, 158, 158, 159, 159, 175, 175, 175, 175, 215, 215, 215, 215, 251, 251, 251, 251, 276, 276, 277, 277, 331, 331, 332, 332, 339, 339, 339, 339, 360, 360, 360, 360, 596, 596, 596, 596, 653, 653, 653, 653, 696, 696, 696, 696, 719, 719, 719, 719]}, "dispersion_cm-1": {"(ζ, 0, 0)": {"ζ = 0": [0, 0, 0, 5, 23, 42, 55, 59, 61, 64, 69, 69, 73, 75, 81, 84, 91, 92, 96, 98, 100, 100, 102, 103, 111, 116, 118, 119, 126, 126, 131, 134, 143, 148, 150, 155, 156, 160, 163, 171, 174, 176, 176, 181, 185, 188, 191, 225, 237, 244, 257, 260, 287, 301, 301, 303, 313, 318, 318, 319, 327, 327, 334, 341, 358, 362, 373, 383, 588, 606, 610, 631, 634, 637, 639, 649, 654, 659, 667, 703, 710, 711, 715, 729], "ζ = 5/24*": [-6, 15, 20, 30, 40, 43, 57, 58, 58, 66, 70, 71, 72, 75, 81, 90, 90, 94, 96, 100, 102, 105, 105, 106, 114, 114, 116, 118, 122, 129, 131, 134, 138, 143, 151, 155, 156, 160, 165, 170, 174, 174, 175, 182, 187, 188, 193, 220, 244, 246, 257, 260, 286, 300, 301, 303, 312, 315, 316, 324, 327, 331, 334, 340, 350, 360, 370, 373, 589, 601, 618, 632, 634, 636, 638, 647, 655, 657, 682, 705, 710, 710, 714, 727], "ζ = 1/4*": [-6, 17, 24, 32, 43, 46, 57, 58, 59, 66, 71, 71, 72, 74, 82, 90, 92, 95, 96, 100, 103, 106, 107, 108, 113, 115, 115, 118, 121, 128, 133, 134, 138, 140, 151, 154, 156, 161, 165, 169, 173, 174, 174, 183, 186, 187, 194, 218, 245, 247, 259, 260, 285, 299, 300, 303, 311, 314, 317, 325, 328, 332, 334, 340, 348, 360, 369, 369, 589, 599, 620, 632, 635, 636, 638, 646, 655, 656, 686, 706, 710, 710, 714, 726], "ζ = 1/2": [14, 14, 41, 41, 45, 45, 61, 61, 62, 62, 72, 72, 75, 75, 90, 90, 100, 100, 105, 105, 108, 108, 109, 109, 113, 113, 115, 115, 120, 120, 128, 128, 147, 147, 150, 150, 159, 159, 168, 168, 171, 171, 175, 175, 189, 189, 203, 203, 248, 248, 267, 267, 288, 288, 301, 301, 310, 310, 328, 328, 328, 328, 337, 337, 345, 345, 361, 361, 594, 594, 634, 634, 635, 635, 636, 636, 657, 657, 705, 705, 712, 712, 717, 717]}, "(0, ζ, 0)": {"ζ = 0": [0, 0, 0, 5, 23, 42, 55, 59, 61, 64, 68, 69, 73, 75, 81, 84, 91, 92, 96, 99, 100, 100, 103, 111, 116, 118, 119, 123, 126, 131, 134, 143, 148, 150, 154, 155, 156, 160, 162, 163, 171, 174, 176, 181, 185, 188, 191, 210, 237, 244, 257, 260, 287, 301, 301, 303, 313, 314, 318, 318, 319, 327, 329, 337, 341, 362, 373, 383, 588, 606, 610, 631, 637, 639, 649, 649, 659, 664, 667, 703, 710, 711, 718, 720], "ζ = 1/8*": [-17, 14, 21, 32, 38, 46, 52, 56, 62, 65, 68, 71, 76, 81, 82, 83, 91, 91, 98, 99, 100, 103, 106, 106, 117, 121, 122, 125, 128, 130, 133, 142, 148, 149, 154, 157, 157, 161, 162, 164, 172, 175, 178, 181, 182, 186, 194, 211, 237, 244, 255, 257, 286, 296, 296, 303, 303, 315, 321, 325, 327, 330, 336, 339, 341, 364, 374, 382, 588, 604, 607, 619, 642, 644, 649, 659, 659, 666, 669, 703, 705, 709, 720, 728], "ζ = 1/4*": [1, 29, 38, 44, 49, 52, 59, 62, 63, 65, 71, 71, 77, 80, 80, 91, 91, 95, 99, 101, 101, 103, 106, 110, 116, 125, 125, 128, 130, 133, 135, 135, 144, 147, 152, 160, 161, 162, 162, 169, 173, 176, 178, 183, 185, 192, 201, 214, 237, 243, 252, 252, 283, 283, 285, 292, 308, 321, 324, 332, 335, 336, 340, 341, 355, 369, 377, 380, 588, 601, 603, 605, 647, 648, 654, 657, 663, 676, 678, 698, 702, 706, 727, 738], "ζ = 1/2": [44, 44, 45, 45, 62, 62, 62, 62, 64, 64, 72, 72, 74, 74, 91, 91, 96, 97, 103, 103, 103, 103, 109, 109, 123, 123, 124, 124, 130, 131, 141, 141, 146, 146, 154, 154, 162, 163, 164, 164, 169, 169, 180, 181, 214, 214, 216, 216, 243, 243, 250, 250, 260, 260, 280, 280, 320, 320, 332, 333, 334, 334, 354, 354, 376, 376, 376, 376, 591, 591, 599, 599, 650, 651, 652, 652, 687, 687, 690, 691, 698, 699, 743, 743]}, "(0, 0, ζ)": {"ζ = 0": [0, 0, 0, 5, 23, 42, 55, 59, 61, 64, 68, 69, 73, 75, 81, 84, 91, 92, 98, 99, 100, 100, 103, 109, 111, 116, 119, 126, 126, 131, 134, 134, 143, 150, 155, 156, 158, 160, 162, 164, 171, 174, 176, 176, 185, 188, 191, 210, 237, 244, 257, 287, 287, 301, 303, 313, 314, 317, 318, 318, 319, 327, 327, 337, 341, 364, 373, 383, 588, 606, 631, 634, 637, 639, 649, 649, 657, 659, 664, 672, 706, 710, 711, 718], "ζ = 1/4*": [-25, -15, 18, 31, 41, 44, 48, 58, 62, 63, 64, 75, 76, 76, 83, 85, 93, 94, 96, 99, 100, 100, 103, 106, 108, 114, 117, 120, 126, 127, 135, 139, 148, 149, 154, 156, 158, 158, 162, 163, 166, 171, 178, 179, 186, 189, 192, 207, 237, 241, 263, 280, 296, 301, 303, 310, 317, 317, 318, 318, 320, 326, 329, 339, 339, 356, 377, 383, 590, 603, 632, 634, 637, 639, 649, 650, 659, 659, 667, 672, 707, 709, 713, 717], "ζ = 3/8*": [-26, -21, 27, 41, 44, 47, 47, 57, 58, 61, 68, 75, 77, 78, 84, 85, 95, 96, 97, 99, 100, 102, 102, 104, 105, 110, 117, 119, 124, 124, 140, 142, 148, 149, 152, 156, 157, 161, 161, 162, 163, 168, 180, 181, 184, 187, 196, 204, 238, 240, 268, 276, 301, 302, 303, 307, 318, 318, 318, 318, 322, 325, 332, 337, 342, 351, 380, 382, 593, 600, 632, 633, 637, 638, 649, 650, 659, 659, 669, 671, 707, 709, 714, 717], "ζ = 1/2": [-25, -25, 34, 34, 48, 48, 53, 53, 58, 58, 72, 72, 78, 78, 85, 85, 96, 96, 100, 100, 101, 101, 102, 102, 106, 106, 118, 118, 123, 123, 145, 145, 145, 145, 155, 155, 157, 157, 162, 162, 165, 165, 182, 182, 184, 184, 200, 200, 238, 238, 273, 273, 302, 302, 304, 304, 318, 318, 318, 318, 323, 323, 335, 335, 346, 346, 381, 381, 596, 596, 633, 633, 638, 638, 650, 650, 659, 659, 670, 670, 708, 708, 715, 715]}}, "density_of_states": {"bin_width_cm-1": 40, "percent_of_modes": [2, 13, 15, 14, 10, 3, 6, 5, 10, 3, 0, 0, 0, 0, 3, 2, 6, 7, 1], "percent_imaginary": 0.2}, "mean_frequency_cm-1": null, "zero_point_energy_meV_per_atom": null, "vibrational_entropy_J_per_K_mol_atoms": null, "isochoric_heat_capacity_J_per_K_mol_atoms": null}, "structure": {"cell": {"a": 7.663, "b": 5.988, "c": 10.262}, "sites": [["Ba", "4c", 0.0034, 0.25, 0.197], ["Ba", "4c", 0.151, 0.25, 0.5789], ["Fe", "4c", 0.2196, 0.25, 0.9182], ["O", "4c", 0.3302, 0.25, 0.0737], ["O", "4c", 0.4912, 0.25, 0.6124], ["O", "8d", 0.2103, 0.0131, 0.3582]], "relaxed_in": "r²SCAN+U (U = 2.5 eV on Fe)", "starting_structure": "a guess, made by putting other elements into another crystal's structure, and relaxing or resizing it with learned potentials"}, "ground_state": {"method": "r²SCAN+U", "program": "our DFT code", "energy_above_hull_meV_per_atom": 39, "magnetic_order": "antiferromagnetic"}, "notes_on_the_results": {"notes": ["There are imaginary modes at 1 of the 8 wavevectors that were calculated. The lowest calculated mode is 25i cm⁻¹ at q = (0, 0, 1/2). It has 63% of its kinetic energy on Ba and 28% on O, and moves the atoms mostly along b. O moves furthest. So the crystal would distort at 0 K, unless zero-point motion prevents it. Heat can make such a structure stable, which harmonic phonons can't show.", "The sums over the modes don't count as values, since they need every mode to be real. With every imaginary mode, which is 0.2% of all, taken as a real one of the same size, the sums over the zone give a mean frequency of 267 cm⁻¹, a zero-point energy of 49.6 meV per atom, and at 298 K an entropy of 29.2 and a heat capacity of 20.9 J/(K·mol of atoms). The lowest gap in the spectrum runs from 225 to 237 cm⁻¹.", "The forces are those of its calculated antiferromagnetic order at 0 K.", "The remaining notes are on the crystal's structure and ground state.", "The crystal lies 39 meV per atom above another structure of this formula, one from our own calculations in space group Cmce.", "In rougher runs, whose k-points may differ, another magnetic order lies only 2.6 meV per Fe above the one that is given, and has a gap in r²SCAN+U that is about 0.3 eV narrower."]}, "run_times": {"this_property": ["Our DFT code, r²SCAN+U single point, 190 runs (spin-polarised): from 71 s (56 atoms, 32 k-points) to 9.8 min (112 atoms, 16 k-points) on 16 vCPUs, summing to 15 h.", "Our DFT code, PBEsol+U single point, 5 runs (56 atoms, spin-polarised): from 16 s (12 k-points) to 47 s (54 k-points) on 16 vCPUs (Intel Xeon), summing to 2.3 min.", "Our DFT code, PBEsol+U search for the lowest filling of the orbitals, 2 runs (56 atoms, 4 k-points, spin-polarised, light settings): 57 s to 1.7 min each on 4 vCPUs (Intel Xeon).", "Our DFT code, PBEsol+U relaxation, 2 runs (56 atoms, 12 k-points, spin-polarised): 36 s (4 steps) and 43 s (6 steps) on 16 vCPUs (Intel Xeon).", "Our DFT code, PBEsol+U single point with band energies, 2 runs (56 atoms, 54 k-points, spin-polarised): 1.7 min (bands at 55 k-points) and 2.2 min (bands at 28 k-points) on 16 vCPUs (Intel Xeon).", "Our DFT code, PBEsol+U DFPT permittivity and Born charges with their ground state (56 atoms, 24 k-points, further k-points of its own for the field's response, spin-polarised): 7.2 min on 16 vCPUs (Intel Xeon).", "phonopy, phonon spectrum and thermal properties from given force constants (28 atoms): 10 s on 4 vCPUs (AMD EPYC).", "phonopy, phonon density of states from given force constants (28 atoms): 4 s on 4 vCPUs (AMD EPYC).", "phonopy, phonon dispersion from given force constants (28 atoms): 2 s on 4 vCPUs (AMD EPYC).", "Together these used 240 vCPU-hours."]}}